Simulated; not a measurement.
{"title": "an adsorbed Ta atom taking F from the terrace, and leaving as TaF, on Ta(110) with 1 F on the cell's terrace", "sort": "a metal adatom's uptake of a ligand, and its desorption", "process": "chemical etching, by neutral molecules or atoms in a vacuum, with no ions, light or solvent", "equation": "*Ta + *F → TaF(g)", "notation": "A star marks an atom or group that is bound to the metal, and (g) one molecule in the gas. The adatom is written with every ligand that touches it, whether or not that also touches the terrace.", "surface": "Ta(110), with one Ta adatom as *Ta, and 1 further F on the terrace in each cell (0.8 per nm²). A learned potential relaxed 240 arrangements, and DFT 3 of the lowest that have just those ligands on the adatom, a further F near it and a whole terrace. The lowest that kept those ligands and the terrace in DFT is used, and another form may be lower.", "series": [{"series": "A metal's adatom takes a ligand from the terrace and desorbs (the element that it takes: F; the atoms of that element that it already has: 0; its other ligands, which are O atoms: 0; the atoms of that element on the cell's terrace: 1)", "what_changes": "the metal and its face", "here": "Ta on Ta(110)"}, {"series": "A metal's adatom takes a ligand from the terrace and desorbs (the metal and its face: Ta on Ta(110); the atoms of that element that it already has: 0; its other ligands, which are O atoms: 0; the atoms of that element on the cell's terrace: 1)", "what_changes": "the element that it takes", "here": "F"}, {"series": "A metal's adatom takes a ligand from the terrace and desorbs (the metal and its face: Ta on Ta(110); the element that it takes: F; its other ligands, which are O atoms: 0; the atoms of that element on the cell's terrace: 1)", "what_changes": "the atoms of that element that it already has", "here": 0}, {"series": "A metal's adatom takes a ligand from the terrace and desorbs (the metal and its face: Ta on Ta(110); the element that it takes: F; the atoms of that element that it already has: 0; the atoms of that element on the cell's terrace: 1)", "what_changes": "its other ligands, which are O atoms", "here": 0}], "method": {"slab": "The slab was cut from the bulk crystal, with 4 atomic layers. The lowest 2 are held at the bulk's places. For this record DFT relaxed all but the 32 held atoms of the slab's 66 (Ta₆₅F), in a periodic cell of 11.41 by 11.41 Å at 109° (1.23 nm²) that is 22.5 Å high.", "dft": "Plane-wave PAW DFT, with a cutoff of 570 eV (around which the plane waves fade out), a 3×3 mesh of k-points shifted from Γ by 0.5 and 0.5 of a step, Gaussian smearing of 0.2 eV and a dipole correction. Each gas is one molecule in a box, at the same cutoff. Structures were converged on r²SCAN+rVV10's own forces, to 0.03 eV/Å unless a doubt says otherwise, by our optimiser, in which a learned potential only chooses the next point. Each energy is then a single point with a search for lower electronic states, magnetic ones included. The values in rev-vdW-DF2 and RPBE are such single points on r²SCAN+rVV10's structures, and not those methods' own minima or saddles. RPBE has no dispersion term, so can put a state that dispersion binds, as it does a large adsorbed molecule, far too high.", "search": "Paths were searched with the potential PET-MAD (PET-MAD-S 1.6, learned from r²SCAN without spin), with D3(BJ) added. From 2 choices of reacting atoms it relaxed 96 poses with the bonds half made, tried to climb from 6 of them to saddles, and drove the bonds from 10 other starts, and found 15 paths, repeats included. The choices were of these sorts: with F pulled along the terrace; with F pulled off the terrace. 8 of the lowest paths were then tried in DFT. The record gives the lowest, preferring those without side reactions. Each saddle has a negative curvature in DFT, and was followed down on both sides. A lower path, or another reaction altogether, may exist. Beside those counts, a second search from 25 new starts, with another learned potential, offered DFT two further paths. The path that is given came from it. The path leaves out a move of over 1 Å on the terrace. So a learned potential tried 227 hops, turns and uptakes, in search of a whole route, with any minima that the terrace's symmetry or an exchange of like atoms relates taken as one. DFT sized 3 routes, by a few steps of relaxation at new minima, and across the proposed modes of new saddles.", "zero_point_terms": "They are harmonic, from the vibrations of 8 atoms at and around the reacting bonds, with all the others held.", "warnings": "The optimiser's points go through the program's interface for dynamics, which can warn of a trajectory's energy whenever the search jumps to an unrelated structure. A real change of electronic state at a given structure shows against its single point, and is then listed as a doubt."}, "known_errors": ["This sort of step hasn't been checked against measurements. In a related check of 14 measured bonds of H, O, Cl and I atoms to metals, r²SCAN+rVV10 overbound by a mean 12% (28% in the four with a halogen), where RPBE erred by 5%.", "In 25 such steps whose site and path were searched again, from other seeds and harder, the barrier moved by a mean 0.09 eV (16%). It fell by 0.1 to 0.2 eV in four, and rose by 0.1 to 0.5 eV in six. ", "Energies are electronic ones, extrapolated to no smearing, with no zero-point, thermal or entropy terms and no spin–orbit coupling. They hold for this slab and coverage, and the slab's size wasn't varied for this case.", "The adatom stands for one that a step edge, an ion or earlier etching has supplied, and the cost of making it isn't included. Real metals often etch through a thicker reacted layer, or as dimers and trimers, which weren't calculated."], "doubts": ["Some of these results are doubtful; see the notes after them."], "reacting_bonds": {"mechanism_searched": "The adatom binds one more F, which may also stay bound to the terrace. The path ends at the adsorbed TaF, if that has a minimum, and the desorption is then given only as an energy.", "bonds_to_form": ["Ta65–F66"], "bonds_free_to_break_or_stay": ["Ta52–F66", "Ta53–F66"]}, "outcome": "One saddle was found on the path. The step's largest rise is from the surface before the step to the products apart. The barrier counts from before a move of 2.8 Å to the path's start, whose own saddle wasn't located. At the path's end the new ligand is on 1 terrace atom.", "values": [{"quantity": "barrier", "definition": "The energy of the saddle less that of the surface before the step. The path itself starts 0.11 eV above the latter, and no saddle between those two was converged.", "eV": {"r²SCAN+rVV10": 0.79, "rev-vdW-DF2": 0.73, "RPBE": 0.75}, "agreement": "The slab's 2 methods with dispersion span 0.06 eV, or 8% of r²SCAN+rVV10's value.", "zero_point_term_to_add_eV": {"r²SCAN+rVV10": -0.02}}, {"quantity": "reverse barrier", "definition": "The energy of the saddle less that of the path's end.", "eV": {"r²SCAN+rVV10": 0.63, "rev-vdW-DF2": 0.7, "RPBE": 0.85}, "agreement": "The slab's 2 methods with dispersion span 0.07 eV, or 11% of r²SCAN+rVV10's value.", "zero_point_term_to_add_eV": {"r²SCAN+rVV10": -0.02}}, {"quantity": "largest rise", "definition": "Each method's own largest rise from one state to a later one, between the reactants and the products, among the states that it calculated. In r²SCAN+rVV10 it's from the surface before the step to the products apart.", "eV": {"r²SCAN+rVV10": 6.46, "rev-vdW-DF2": 6.03, "RPBE": 5.23}, "agreement": "The slab's 2 methods with dispersion span 0.43 eV, or 7% of r²SCAN+rVV10's value.", "zero_point_term_to_add_eV": {"r²SCAN+rVV10": -0.04}}, {"quantity": "reaction energy", "definition": "The energy of the products apart less that of the surface before the step. It's negative where the step releases energy. The surface after was relaxed from this path's end, and may not be in its lowest form.", "eV": {"r²SCAN+rVV10": 6.46, "rev-vdW-DF2": 6.03, "RPBE": 5.13}, "agreement": "The slab's 2 methods with dispersion agree on the sign, and span 0.43 eV, or 7% of r²SCAN+rVV10's value. RPBE, without dispersion, has the same sign as r²SCAN+rVV10.", "zero_point_term_to_add_eV": {"r²SCAN+rVV10": -0.04}}, {"quantity": "reaction energy before anything leaves", "definition": "The energy of the path's end less that of the surface before the step. The path's end may not be the adsorbed product's lowest form.", "eV": {"r²SCAN+rVV10": 0.16, "rev-vdW-DF2": 0.03, "RPBE": -0.1}, "agreement": "The slab's 2 methods with dispersion agree on the sign, and span 0.13 eV, or 81% of r²SCAN+rVV10's value. RPBE, without dispersion, has the opposite sign to r²SCAN+rVV10.", "zero_point_term_to_add_eV": {"r²SCAN+rVV10": 0.0}}, {"quantity": "desorption energy of what leaves", "definition": "The energy of the products apart less that of the path's end. It includes the surface's relaxation afterwards, and no barrier to it was searched for. The path's end may not be the adsorbed product's lowest form.", "eV": {"r²SCAN+rVV10": 6.3, "rev-vdW-DF2": 6.0, "RPBE": 5.23}, "agreement": "The slab's 2 methods with dispersion agree on the sign, and span 0.30 eV, or 5% of r²SCAN+rVV10's value. RPBE, without dispersion, has the same sign as r²SCAN+rVV10.", "zero_point_term_to_add_eV": {"r²SCAN+rVV10": -0.04}}], "rate_constants": {"about": "log₁₀ of rates in s⁻¹ over one saddle at one site, by harmonic transition-state theory. Each takes its method's energies, and r²SCAN+rVV10's quantum vibrations of the atoms that the zero-point terms cover, with those under 50 cm⁻¹ raised to that. The spread is that of the methods with dispersion. It isn't the whole error, since tunnelling, other paths, anharmonic motion and the other atoms' entropy are left out. None is given where a barrier is too low for the theory, or from a molecule that the method binds by under 3kT. They haven't been checked against measurements, and aren't rates of growth or etching.", "tables": [{"of": "From the surface before the step over the saddle. The products lie above this saddle, so the whole step can be far slower.", "rates": [{"celsius": 25, "log10_per_second": {"r²SCAN+rVV10": -0.1, "rev-vdW-DF2": 0.8, "RPBE": 0.4}, "spread_in_decades": 0.9}, {"celsius": 250, "log10_per_second": {"r²SCAN+rVV10": 5.6, "rev-vdW-DF2": 6.1, "RPBE": 5.9}, "spread_in_decades": 0.5}, {"celsius": 600, "log10_per_second": {"r²SCAN+rVV10": 8.6, "rev-vdW-DF2": 8.9, "RPBE": 8.8}, "spread_in_decades": 0.3}]}, {"of": "Backwards from the path's end over the saddle.", "rates": [{"celsius": 25, "log10_per_second": {"r²SCAN+rVV10": 2.4, "rev-vdW-DF2": 1.1, "RPBE": -1.4}, "spread_in_decades": 1.3}, {"celsius": 250, "log10_per_second": {"r²SCAN+rVV10": 6.9, "rev-vdW-DF2": 6.2, "RPBE": 4.7}, "spread_in_decades": 0.7}, {"celsius": 600, "log10_per_second": {"r²SCAN+rVV10": 9.3, "rev-vdW-DF2": 8.9, "RPBE": 8.0}, "spread_in_decades": 0.4}]}]}, "notes": ["A separate search found no form of the adsorbed product that lies more than 0.05 eV below the path's end in r²SCAN+rVV10.", "In rev-vdW-DF2 the atoms' moments differ much from r²SCAN+rVV10's in the surface before the step, the saddle and the leaving gas.", "In RPBE the atoms' moments differ much from r²SCAN+rVV10's in the leaving gas."], "states": {"about": "All of these are r²SCAN+rVV10's, unless a key names another method. An atom's number is its place in the cell, and a bonded neighbour is any atom within about 1.3 times the sum of the covalent radii, which at a saddle can be a mere contact. Energies count from the surface before the step, with any arriving gas far away. An imaginary wavenumber is from DFT's curvature along a direction that the optimiser's model gave, so its size is a lower limit. Atoms' moments are Hirshfeld's. Where a molecule has no bound empty level, its LUMO is a state of its box. A d band's centre is taken from 10 eV below the Fermi level to 5 eV above. The dipole is the whole cell's, and is positive where its positive end is on top.", "in_order": [{"state": "the surface before the step", "is": "a minimum", "energy_eV": 0.0, "lengths_Å": {"Ta65–F66": 4.17, "Ta52–F66": 2.23, "Ta53–F66": 2.23}, "bonded_neighbours_Å": {"Ta52": "F66 2.23, 10 Ta at 2.76 to 3.36", "Ta53": "F66 2.23, 10 Ta at 2.76 to 3.36", "Ta65": "Ta50 2.58, Ta61 2.58, Ta62 2.86, Ta49 2.86", "F66": "Ta49 2.22, Ta53 2.23, Ta52 2.23"}, "bader_charges_e": {"Ta52": 0.1, "Ta53": 0.1, "Ta65": -0.2, "F66": -0.81}, "moments_muB": {"cell": 0.65, "Ta52": -0.03, "Ta53": -0.03, "Ta65": 0.84, "F66": 0.0}, "work_function_eV": 4.4, "d_band_centres_from_the_fermi_level_eV": {"Ta52": 0.64, "Ta53": 0.64, "Ta65": 0.7}, "dipole_e_Å": 0.42}, {"state": "the path's start", "is": "a minimum", "energy_eV": 0.11, "lengths_Å": {"Ta65–F66": 3.73, "Ta52–F66": 2.29, "Ta53–F66": 2.22}, "other_bonds_since_the_reactants": "Ta52–Ta65, Ta56–F66 and Ta64–Ta65 formed, and Ta49–F66, Ta50–Ta65 and Ta62–Ta65 parted"}, {"state": "the saddle", "is": "a saddle", "energy_eV": 0.79, "lengths_Å": {"Ta65–F66": 2.38, "Ta52–F66": 2.25, "Ta53–F66": 2.54}, "angles_deg": {"Ta52–F66–Ta65": 85, "Ta53–F66–Ta65": 141}, "imaginary_wavenumber_per_cm": 128, "bonded_neighbours_Å": {"Ta52": "F66 2.25, 11 Ta at 2.83 to 3.35", "Ta53": "F66 2.54, 10 Ta at 2.75 to 3.35", "Ta65": "F66 2.38, Ta64 2.55, Ta49 2.62, Ta61 2.78, Ta52 3.12", "F66": "Ta52 2.25, Ta49 2.34, Ta65 2.38, Ta53 2.54"}, "bader_charges_e": {"Ta52": 0.22, "Ta53": -0.03, "Ta65": 0.0, "F66": -0.82}, "moments_muB": {"cell": 0.76, "Ta52": 0.01, "Ta53": -0.03, "Ta65": 0.9, "F66": 0.02}, "work_function_eV": 4.46, "dipole_e_Å": 0.39, "other_bonds_since_the_reactants": "Ta64–Ta65 formed, and Ta50–Ta65 and Ta62–Ta65 parted"}, {"state": "the path's end", "is": "a minimum", "energy_eV": 0.16, "lengths_Å": {"Ta65–F66": 2.0, "Ta52–F66": 2.16, "Ta53–F66": 4.08}, "bonded_neighbours_Å": {"Ta52": "F66 2.16, 11 Ta at 2.88 to 3.46", "Ta53": "10 Ta at 2.76 to 3.30", "Ta65": "F66 2.00, Ta64 2.61, Ta49 2.61, Ta52 2.88, Ta61 3.00", "F66": "Ta65 2.00, Ta52 2.16"}, "bader_charges_e": {"Ta52": 0.4, "Ta53": -0.13, "Ta65": 0.27, "F66": -0.75}, "work_function_eV": 4.56, "dipole_e_Å": 0.32, "other_bonds_since_the_reactants": "Ta52–Ta65 and Ta64–Ta65 formed, and Ta49–F66, Ta50–Ta65 and Ta62–Ta65 parted"}, {"state": "the surface after the step", "is": "a minimum", "bonded_neighbours_Å": {"Ta52": "10 Ta at 2.78 to 3.29", "Ta53": "10 Ta at 2.78 to 3.30"}, "bader_charges_e": {"Ta52": -0.13, "Ta53": -0.13}, "work_function_eV": 4.98, "dipole_e_Å": 0.04}, {"state": "the leaving gas", "is": "a molecule of TaF", "lengths_Å": {"Ta65–F66": 1.8}, "bonded_neighbours_Å": {"Ta65": "F66 1.80", "F66": "Ta65 1.80"}, "bader_charges_e": {"Ta65": 0.64, "F66": -0.64}, "homo_lumo_gap_eV": {"r²SCAN+rVV10": 1.61}}]}, "structures": {"about": "Positions in Å of the reacting groups and the atoms that hold them, with the vacuum along +z. The minima and saddles are r²SCAN+rVV10's. The slab is periodic in its plane, so two bonded atoms may be printed a cell apart.", "the path's start": "Ta49 3.83 5.48 12.80; Ta52 4.71 2.73 13.03; Ta53 6.68 5.35 12.97; Ta56 7.74 2.60 12.90; Ta61 0.94 5.40 12.96; Ta64 1.85 2.63 12.81; Ta65 2.75 4.11 14.71; F66 6.42 3.59 14.29", "the saddle": "Ta49 3.79 5.47 12.82; Ta52 4.75 2.65 12.98; Ta53 6.70 5.37 12.93; Ta56 7.69 2.65 12.89; Ta61 0.93 5.40 12.95; Ta64 1.86 2.62 12.81; Ta65 2.62 4.10 14.74; F66 4.98 4.31 14.47", "the path's end": "Ta49 3.82 5.44 12.84; Ta52 4.78 2.67 13.13; Ta53 6.69 5.35 12.88; Ta56 7.67 2.68 12.89; Ta61 0.96 5.37 12.93; Ta64 1.85 2.65 12.84; Ta65 2.87 4.02 14.81; F66 4.47 2.89 15.26"}, "notes_on_the_results": {"doubts": ["The program warned of the electronic state or energy of the leaving gas (unconfirmed state)."]}, "run_times": ["search for an adatom's site with the learned potential PET-MAD and D3(BJ), 2 runs (66 atoms): 188 to 257 s each on 16 vCPUs (AMD EPYC).", "r²SCAN+rVV10 relaxation, with the learned potential PET-MAD choosing the steps, 4 runs (64 to 66 atoms): 266 to 720 s each on 16 vCPUs (AMD EPYC, Intel Xeon).", "r²SCAN+rVV10 single point, with a search for lower electronic states, 4 runs (64 to 66 atoms): 2,183 to 5,505 s each on 16 vCPUs (AMD EPYC 9755, Intel Xeon, Intel Xeon 6975P-C).", "r²SCAN+rVV10 relaxation, with the learned potential PET-MAD choosing the steps, 7 runs (66 atoms): 714 to 2,764 s each on 32 vCPUs (AMD EPYC, Intel Xeon).", "r²SCAN+rVV10 single point, with a search for lower electronic states, 10 runs (66 atoms): 574 to 2,039 s each on 32 vCPUs (AMD EPYC, AMD EPYC 9755, Intel Xeon).", "r²SCAN+rVV10 relaxations of a molecule in the DFT code, from several shapes and spins (2 atoms): 3,500 s on 8 vCPUs (Intel Xeon).", "search for the step's paths with the learned potential PET-MAD and D3(BJ) (66 atoms): 629 s on 16 vCPUs (Intel Xeon).", "starts for a second search with the learned potential PET-MAD and D3(BJ) (66 atoms): 143 s on 8 vCPUs (AMD EPYC).", "searches for saddles and their ends with a learned potential, and not DFT, 8 runs (66 atoms): 14 to 51 s each on one shared H100.", "single points on a second search's paths with the learned potential PET-MAD and D3(BJ) (66 atoms): 33 s on 4 vCPUs (AMD EPYC).", "r²SCAN+rVV10 search for saddles and their ends in the DFT code, with the learned potential PET-MAD choosing the steps (66 atoms): 12,549 s on 32 vCPUs (AMD EPYC).", "r²SCAN+rVV10 relaxation of a molecule in the DFT code, with the learned potential PET-MAD choosing the steps, 2 runs (2 atoms): 232 to 571 s each on 8 vCPUs (Intel Xeon).", "r²SCAN+rVV10 single point of a molecule in the DFT code, with a search for lower electronic states, 2 runs (2 atoms): 137 to 724 s each on 8 vCPUs (Intel Xeon).", "rev-vdW-DF2 single point of a molecule in the DFT code, with a search for lower electronic states (2 atoms): 46 s on 8 vCPUs (AMD EPYC).", "RPBE single point of a molecule in the DFT code, with a search for lower electronic states (2 atoms): 27 s on 8 vCPUs (AMD EPYC).", "rev-vdW-DF2 single point, with a search for lower electronic states (66 atoms): 727 s on 32 vCPUs (Intel Xeon).", "RPBE single point, with a search for lower electronic states (66 atoms): 412 s on 32 vCPUs (AMD EPYC).", "rev-vdW-DF2 single points on 3 structures in the DFT code, with a search for lower electronic states (66 atoms): 2,719 s on 32 vCPUs (Intel Xeon).", "RPBE single points on 3 structures in the DFT code, with a search for lower electronic states (66 atoms): 1,446 s on 32 vCPUs (Intel Xeon).", "r²SCAN+rVV10 force constants by finite differences in the DFT code, 2 runs (64 to 66 atoms): 2,655 to 3,307 s each on 16 vCPUs (Intel Xeon).", "r²SCAN+rVV10 force constants by finite differences in the DFT code (2 atoms): 41 s on 8 vCPUs (AMD EPYC).", "r²SCAN+rVV10 force constants by finite differences in the DFT code, 2 runs (66 atoms): 7,161 to 11,873 s each on 32 vCPUs (Intel Xeon).", "rev-vdW-DF2 single point, with a search for lower electronic states (66 atoms): 861 s on 16 vCPUs (Intel Xeon).", "RPBE single point, with a search for lower electronic states (66 atoms): 893 s on 16 vCPUs (Intel Xeon).", "relaxations with a learned potential, and not DFT (66 atoms): 1 s on one shared H100.", "r²SCAN+rVV10 rough relaxation of a proposed saddle across its mode in the DFT code, with the learned potential PET-MAD choosing the steps, 3 runs (66 atoms): 1,155 to 1,906 s each on 32 vCPUs (AMD EPYC 9755, Intel Xeon 6975P-C)."]}